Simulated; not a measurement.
{"formula": "Rb2S2", "space_group": "Immm", "property": "lattice thermal conductivity", "of": {"temperature_K": 600}, "method": {"name": "the phonons' Boltzmann equation with three-phonon, four-phonon and isotope scattering, and wave-like tunnelling between branches, on forces from r²SCAN+rVV10", "program": "The DFT code, phono3py 4.13 and FourPhonon 1.3, with our own scripts for the force constants", "known_error": "In our tests near 300 K, some in PBEsol, crystals that were too anharmonic for this method or had imaginary modes came out at 0.3 to 4 times the measured value."}, "notes": ["Wavevectors q are in the reciprocal axes of the conventional cell.", "The remaining notes are on the crystal's structure and ground state.", "A real form can lie above another if it is made at high pressure or temperature. DFT can also misrank two forms, as r²SCAN puts rutile above anatase, and hcp Co above bcc.", "The gap in r²SCAN+rVV10 is typically 20 to 30% too narrow, by our tests."], "caution": "Some of these results are doubtful; see the notes after them.", "structure": {"cell": {"a": 4.942, "b": 6.856, "c": 8.585}, "sites": [["Rb", "4i", 0, 0, 0.2729], ["S", "4g", 0, 0.3453, 0]], "relaxed_in": "r²SCAN+rVV10", "starting_structure": "a calculated one from the Materials Project"}, "values": {"conductivity_W_per_m_K": null}, "ground_state": {"method": "r²SCAN+rVV10", "program": "dft", "energy_above_hull_meV_per_atom": 15, "magnetic_order": "none"}, "notes_on_the_results": {"notes": ["The conductivity isn't settled, since in displacements as large as thermal motion's at 600 K the cubic forces are 37.6% of the harmonic ones, and we trust force constants of the lattice at rest only up to 30%. The fitted force constants give no imaginary phonon.", "Its phonons' widths are on average 22.6% of their frequencies, counting none as over 100%, where we trust this perturbation theory only up to 8%. Without four-phonon scattering, whose calculated rates are unsure once they are so high, the mean width would be 8.0%. The solution itself came to 1.15 W/(m K), as a mean over directions. That and the figures below may be far off, and count as no values. In our tests, crystals that were too anharmonic mostly came out at 0.4 to 0.9 times their measured conductivities, but CuI at 4 times. The force constants were fitted to the forces in 128 randomly displaced supercells, with Born charges found by perturbation theory with r²SCAN.", "By direction, the solution came to 1.59 W/(m K) along a, 0.95 along b and 0.91 along c.", "The heat capacity is 1.12 MJ/(m³ K). In displacements as large as classical thermal motion's, the cubic forces are 38% of the harmonic ones. The strongest bonds set that figure, which says little of a loosely held atom. Over all the modes, most of which carry little heat, the phonons' widths are on average 22.6% of their frequencies, and would be 8.0% without four-phonon scattering. Four-phonon collisions make 22% of the scattering of those that carry the heat.", "Half of the heat is carried by phonons below 30 cm⁻¹, and nine tenths below 55, in a spectrum that reaches 481 and whose widest gap runs from 183 to 480. Half is carried by free paths of over 13 nm, in modes that hold 2.6% of the heat capacity. Half is carried by phonons that are faster than 1.8 km/s, and half by those that live longer than 6.5 ps. These medians follow whichever modes still carry the heat, so more scattering can raise them.", "By frequency, in steps of 10 cm⁻¹ from zero, the shares of the heat are 9, 20, 21, 22, 14, 7 and 2%, with 5% above 70. By branch, counted from the lowest at each wavevector, the first 6 carry 46, 29, 20, 1, 1 and 1%, and the other 6 together 1%.", "These are the 8 modes with the largest shares of the heat on this mesh of 3,978 wavevectors, each with its number of equivalent wavevectors, its frequency, speed and lifetime, and their joint share: branch 3 at q = (1/17, 0, 0), ×2, 12 cm⁻¹, 2.9 km/s, 65 ps, 1.5%; branch 3 at q = (0, 0, 1/9), ×2, 14 cm⁻¹, 3.3 km/s, 40 ps, 1.4%; branch 3 at q = (1/17, 1/13, 0), ×4, 15 cm⁻¹, 2.8 km/s, 34 ps, 1.2%; branch 2 at q = (1/17, 1/13, 1/9), ×8, 11 cm⁻¹, 2.0 km/s, 36 ps, 1.2%; branch 3 at q = (0, 1/13, 0), ×2, 11 cm⁻¹, 3.0 km/s, 51 ps, 1.2%; branch 2 at q = (0, 1/13, 1/9), ×4, 8 cm⁻¹, 1.5 km/s, 96 ps, 1.1%; branch 2 at q = (1/17, 0, 1/9), ×4, 10 cm⁻¹, 1.7 km/s, 72 ps, 1.1%; branch 3 at q = (1/17, 0, 1/9), ×4, 17 cm⁻¹, 2.9 km/s, 23 ps, 1.0%. The modes nearest Γ also stand for the longer waves that the mesh misses, so their shares, and those of the lowest frequencies, depend on the mesh. The four-phonon rates are sampled at random, so the lifetime and share of a mode that is scattered mostly that way can be far off.", "It would be the same with one isotope of each element, and 5% lower by relaxation times, which treat every collision as resisting the flow. Tunnelling between modes gives 14% of it, or 0.16 W/(m K), which is left out of the shares of the heat above. Our own correction for the longest sound waves, which phono3py's mesh samples poorly, gives 5% of the conductivity. In grains of 100 nm, whose walls scatter every phonon, it is 0.96 W/(m K), or 83% as much. That includes 0.16 W/(m K) of tunnelling, which was calculated again with the walls' scattering added to the modes' widths. Of the heat in those grains, tunnelling aside, half is carried below 33 cm⁻¹ and nine tenths below 57, and the lowest three branches carry 94%. With tunnelling, the conductivity within such a grain is 1.34 W/(m K) along a, 0.81 along b and 0.74 along c. Tunnelling isn't calculated again for the mean value with one isotope of each element, but is held at 0.16 W/(m K). No value is given without four-phonon scattering, since it came out over three times as high or unphysical, as can happen where a mode has almost no three-phonon decay on the mesh.", "By the fitted force constants, the lowest optical mode at Γ is 64 cm⁻¹, with 78% of its kinetic energy on Rb and 22% on S; and the lowest mode of the waves that double the cell, at q = (0, 1/2, 1/2), is 21 cm⁻¹, moving the atoms mostly along a, with 71% of its kinetic energy on Rb and 29% on S. Under 40 cm⁻¹ the fit can be off by tens of cm⁻¹, and can hide a weak instability. A mode can be low because its atoms are heavy, so these shares needn't show which atom is held most loosely.", "At 600 K its phonons are strongly damped. Heat then also shifts their frequencies, which is left out, and can change the value by a third or more.", "A separate calculation of its harmonic spectrum, by frozen waves, found no imaginary mode at its own wavevectors.", "The remaining notes are on the crystal's structure and ground state.", "The crystal lies 15 meV per atom above another structure of this formula, one built by analogy with a form of RbTe, in space group Pbam."]}, "run_times": {"this_property": ["Drawing of randomly displaced supercells: 1 s on 4 vCPUs (AMD EPYC).", "r²SCAN+rVV10 single point, 44 runs: from 5 s (32 atoms, 8 k-points) to 18 s (32 atoms, 18 k-points) on 16 vCPUs (AMD EPYC), summing to 6.4 min.", "r²SCAN+rVV10 single point, 88 runs: from 6 s (16 atoms, 2×2×2 k-mesh) to 19 s (28 atoms, 6 k-points) on 4 vCPUs (AMD EPYC), summing to 19 min.", "r²SCAN DFPT permittivity and Born charges with their ground state (4 atoms, 96 k-points, further k-points of its own for the field's response): 15 s on 4 vCPUs (AMD EPYC).", "phono3py and FourPhonon, phonon Boltzmann transport with three-phonon scattering and randomly sampled four-phonon processes, after a fit of force constants to given forces (4 atoms, 3,978 three-phonon q-points): 6.5 min on 16 vCPUs (AMD EPYC).", "Together these used 4.8 vCPU-hours."]}}